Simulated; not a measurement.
{"formula": "PtO2", "space_group": "P4_2/mnm", "property": "Seebeck coefficient against doping and temperature", "of": {"carriers": "holes"}, "method": {"name": "Boltzmann equation at a constant relaxation time, on HSE06's bands with spin–orbit coupling, as our own script fitted them to its levels and r²SCAN's", "program": "The DFT code and BoltzTraP2 26.3.1", "known_error": "In our tests on five undoped semimetals at 300 K, it had the wrong sign in two, and missed the measured coefficients by 8 to 79 μV/K, while it gave another, Fe₂VAl, a false gap of about 1 eV. In later tests with the DFT code on ScAs and WSi₂, whose bands overlap by over 1 eV, it had the right signs, and missed their small coefficients by up to 7 μV/K. Our only test on a doped crystal whose bands overlap by over 0.1 eV in r²SCAN was Cu₃SbSe₄, which is really a semiconductor, and there it missed measured coefficients by up to 370 μV/K."}, "notes": ["BoltzTraP2 interpolated the bands from 132 k-points that symmetry leaves distinct, and misses further points near the edges by about 3 meV.", "Each mass is that of one parabolic band with as many holes and the same conductivity or Seebeck coefficient. Those are of the holes alone, and count the undoped crystal's own among them.", "The values without an axis are for grains of all orientations side by side.", "While one sign of carrier conducts, the coefficient depends on how the relaxation time changes with energy, and not on its length. The second set of values has scattering in proportion to the density of states, which in doped crystals missed measurements by more, nearly always falling short, and sometimes had the wrong sign.", "Doping only moves the Fermi level in the static crystal's bands, which is crude at 10²¹ per cm³. Phonon drag and polarons are left out, and whether the crystal can be so doped or so heated isn't calculated.", "The remaining notes are on the crystal's structure and ground state.", "A real form can lie above another if it is made at high pressure or temperature. DFT can also misrank two forms, as r²SCAN puts rutile above anatase, and hcp Co above bcc."], "caution": "Some of these results are doubtful; see the notes after them.", "values": {"net_doping_per_cm3": [1e+18, 1e+19, 1e+20, 1e+21], "seebeck_coefficient_microvolt_per_K": {"300 K": [523, 327, 146, 53], "600 K": [614, 423, 234, 117], "900 K": [6, 479, 314, 170]}, "seebeck_coefficient_with_scattering_by_density_of_states_microvolt_per_K": {"300 K": [475, 280, 110, -8], "600 K": [522, 363, 174, 16], "900 K": [-394, 277, 220, 53]}, "seebeck_coefficient_by_axis_microvolt_per_K": {"a": {"300 K": [522, 326, 144, 49], "600 K": [610, 419, 229, 106], "900 K": [-18, 468, 304, 158]}, "c": {"300 K": [526, 330, 151, 64], "600 K": [626, 435, 246, 142], "900 K": [72, 507, 339, 196]}}, "conductivity_over_relaxation_time_1e18_per_ohm_m_s": {"300 K": [0.023, 0.23, 2.2, 19], "600 K": [0.022, 0.21, 2.1, 18], "900 K": [0.057, 0.2, 1.9, 17]}, "conductivity_over_relaxation_time_by_axis_1e18_per_ohm_m_s": {"a": {"300 K": [0.025, 0.25, 2.5, 21], "600 K": [0.024, 0.24, 2.3, 19], "900 K": [0.063, 0.21, 2.0, 17]}, "c": {"300 K": [0.017, 0.17, 1.7, 15], "600 K": [0.017, 0.17, 1.7, 16], "900 K": [0.044, 0.17, 1.7, 16]}}, "undoped_seebeck_coefficient_microvolt_per_K": {"600 K": -388, "900 K": -290}, "undoped_seebeck_coefficient_with_scattering_by_density_of_states_microvolt_per_K": {"600 K": -636, "900 K": -438}, "undoped_seebeck_coefficient_by_axis_microvolt_per_K": {"a": {"600 K": -402, "900 K": -302}, "c": {"600 K": -341, "900 K": -252}}, "undoped_conductivity_over_relaxation_time_1e18_per_ohm_m_s": {"600 K": 0.0033, "900 K": 0.068}, "undoped_conductivity_over_relaxation_time_by_axis_1e18_per_ohm_m_s": {"a": {"600 K": 0.0038, "900 K": 0.077}, "c": {"600 K": 0.0023, "900 K": 0.05}}, "undoped_carriers_of_each_sign_per_cm3": {"600 K": 3.3e+16, "900 K": 7.8e+17}, "fermi_level_below_the_valence_band_top_eV": {"300 K": [-0.09, -0.03, 0.05, 0.26], "600 K": [-0.24, -0.12, 0.01, 0.22], "900 K": [-0.39, -0.24, -0.06, 0.18]}, "conductivity_mass_in_electron_masses": {"300 K": [1.2, 1.3, 1.3, 1.5], "600 K": [1.3, 1.3, 1.3, 1.6], "900 K": [1.4, 1.4, 1.5, 1.7]}, "seebeck_mass_in_electron_masses": {"300 K": [1.3, 1.3, 1.3, 1.8], "600 K": [1.3, 1.3, 1.4, 2.2], "900 K": [1.7, 1.7, 1.8, 2.5]}, "highest_power_factor_over_relaxation_time_1e10_W_per_m_K2_s": {"300 K": 5.3, "600 K": 25, "900 K": 49}, "doping_at_that_power_factor_per_cm3": {"300 K": 1e+21, "600 K": 1e+21, "900 K": 1e+21}, "seebeck_coefficient_at_that_power_factor_microvolt_per_K": {"300 K": 53, "600 K": 117, "900 K": 170}, "with_a_coefficient_of_at_least_100_microvolt_per_K": {"highest_power_factor_over_relaxation_time_1e10_W_per_m_K2_s": {"300 K": 4.8}, "doping_at_that_power_factor_per_cm3": {"300 K": 1e+20}, "seebeck_coefficient_at_that_power_factor_microvolt_per_K": {"300 K": 136}}, "gap_of_these_bands_eV": 0.74}, "structure": {"cell": {"a": 4.537, "c": 3.175}, "sites": [["Pt", "2a", 0, 0, 0], ["O", "4f", 0.3091, 0.3091, 0]], "relaxed_in": "r²SCAN", "starting_structure": "a calculated one from the Materials Project"}, "ground_state": {"method": "r²SCAN", "program": "dft", "energy_above_hull_meV_per_atom": 38, "magnetic_order": "none"}, "notes_on_the_results": {"notes": ["The bands are r²SCAN's, corrected by a fit to HSE06's own levels at 63 k-points. Near the edges the fit misses a point that is left out of it by about 7 meV, on average.", "The bands have a gap of 0.74 eV, against an overlap of 0.15 eV in r²SCAN with spin–orbit coupling.", "Within 0.3 eV of their top, the valence bands have maxima at Γ (one valley).", "If the real crystal has a gap, even HSE06 may leave it too narrow or closed, since the structure was relaxed without one, which can move the bonds that set it.", "The undoped crystal's own electrons and holes change the coefficient by 10 μV/K or more up to 10¹⁹ per cm³ at 900 K, and the second set's often at heavier doping and lower temperature too. Those values hang on the gap, and on giving electrons and holes the same relaxation time.", "The undoped values hang on the gap, and the coefficient above all on the assumption that electrons and holes have the same relaxation time. At 600 K they hold only for a perfect crystal, since a real one's defects can outnumber so few carriers. At 300 K the gap is too wide for the sums to give them.", "The highest power factor is sought among the dopings of 10¹⁷ to 10²¹ per cm³ that give the coefficient the carriers' own sign, and leave the Fermi level within 0.5 eV of the gap. At 300, 600 and 900 K it is still rising at one of those limits. At 300 K its coefficient is under 100 μV/K in size, so the carriers' own conduction of heat would leave a poor thermoelectric.", "The remaining notes are on the crystal's structure and ground state.", "The crystal lies 38 meV per atom above another structure of this formula, a measured one (COD 1530633) in space group Pnnm.", "Spin–orbit coupling takes the ground state's density of states at the Fermi level from 0.27 to 0.20 per eV per atom."]}, "run_times": {"this_property": ["r²SCAN+SOC single point with band energies, 9 runs (6 atoms, 784 k-points): from 8 s (bands at 69 k-points) to 13 s (bands at 181 k-points) on 16 vCPUs (AMD EPYC), summing to 88 s.", "Gaussian-process model of a hybrid's correction to the bands, 3 runs: 1 to 2 s each on 4 vCPUs (Intel Xeon), summing to 5 s.", "HSE06+SOC single point with band energies, 2 runs (6 atoms, 108 k-points, light settings): 24 s (bands at 19 k-points) and 26 s (bands at 24 k-points) on 16 vCPUs (AMD EPYC).", "BoltzTraP2, band interpolation and Boltzmann transport (6 atoms, 4 bands, 132 irreducible k-points): 5 s on 4 vCPUs (Intel Xeon).", "BoltzTraP2, band interpolation and search for valleys (6 atoms, 4 bands, 132 irreducible k-points): 2 s on 4 vCPUs (Intel Xeon).", "Together these used 38 vCPU-minutes."]}}